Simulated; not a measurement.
{"formula": "La3CuAl3Ge2", "space_group": "P-62m", "property": "relaxed structure and formation energy", "method": {"name": "r²SCAN", "program": "dft", "known_error": "On alloys and other crystals with few anions or none in our tests, it missed measured formation enthalpies by 0.05 eV per atom and volumes by 1.5% on average. Its competing phases and elements may have used any of our builds. Put on one zero, their energies agreed within 0.13 meV per atom in nine of ten, but about one magnetic run in fifty ended in another state."}, "notes": ["A learned potential took the relaxation's first steps, and DFT finished it. No distortion of lower symmetry was looked for, except any that an order of spins or orbitals brings, so the crystal may be unstable against one.", "The hull is built from a list of measured and predicted phases of these elements, in the same method. Most of those were relaxed by a learned potential and then loosely by DFT, which in a few left the potential's cell as it was.", "In our tests the cohesive energies of 22 transition metals missed by 0.4 eV per atom on average, and a compound carries its elements' errors in proportion.", "The states at the Fermi level are averaged over about 0.1 eV.", "The formation energy is relative to double hcp La, fcc Cu, fcc Al and diamond Ge.", "Our list of phases has no other structure of this formula, so none was compared."], "structure": {"cell": {"a": 7.339, "c": 4.37}, "sites": [["La", "3f", 0.4031, 0, 0], ["Cu", "1a", 0, 0, 0], ["Al", "3g", 0.7795, 0, 0.5], ["Ge", "2d", "1/3", "2/3", 0.5]], "relaxed_in": "r²SCAN", "before_relaxation": {"source": "a calculated one from the Alexandria database", "space_group": "P-62m", "cell": {"a": 7.342, "c": 4.383}, "sites": [["La", "3f", 0.4029, 0, 0], ["Cu", "1a", 0, 0, 0], ["Al", "3g", 0.7768, 0, 0.5], ["Ge", "2d", "1/3", "2/3", 0.5]]}}, "values": {"formation_energy_eV_per_atom": -0.656, "energy_above_hull_meV_per_atom": 66, "cohesive_energy_eV_per_atom": 4.46, "band_gap_eV": 0.0, "states_at_fermi_level_per_eV_per_atom": 0.48, "unenhanced_sommerfeld_coefficient_mJ_per_K2_per_mol_of_atoms": 1.12, "density_g_per_cm3": 5.75, "volume_Å3_per_atom": 22.65, "magnetic_order": "none", "dimensions_of_bonding": 3, "is_polar": false, "nearest_neighbours_Å": {"Cu–Al": 2.72, "Al–Ge": 2.95, "La–Cu": 2.96}, "neighbours": {"La": "1 Cu at 2.96 Å, 4 Ge at 3.13 Å, 6 Al (4 at 3.37 and 2 at 3.52 Å) and 4 La at 3.87 Å", "Cu": "6 Al at 2.72 Å and 3 La at 2.96 Å", "Al": "2 Cu at 2.72 Å, 2 Al at 2.80 Å, 2 Ge at 2.95 Å and 6 La (4 at 3.37 and 2 at 3.52 Å)", "Ge": "3 Al at 2.95 Å and 6 La at 3.13 Å"}, "lowest_mixture_of_other_formulas": [{"formula": "LaAlGe", "space_group": "I4_1md", "share_of_atoms": 0.333, "formation_energy_eV_per_atom": -0.803, "structure_is_from": "the Materials Project"}, {"formula": "La4Ge3", "space_group": "I-43d", "share_of_atoms": 0.259, "formation_energy_eV_per_atom": -0.974, "structure_is_by_analogy": true}, {"formula": "LaCu2Al3", "space_group": "P6/mmm", "share_of_atoms": 0.222, "formation_energy_eV_per_atom": -0.484, "structure_is_by_analogy": true}, {"formula": "LaCuAl3", "space_group": "I4mm", "share_of_atoms": 0.185, "formation_energy_eV_per_atom": -0.513, "structure_is_from": "the Materials Project"}], "energy_above_that_mixture_meV_per_atom": 66}, "notes_on_the_results": {"notes": ["No lower state came from starting with parallel or opposed spins."]}, "run_times": {"relaxation_and_ground_state": ["The learned potential PET-MAD, first guess at the structure, which DFT may not use (9 atoms): 19 s on 4 vCPUs (AMD EPYC).", "r²SCAN single point, 9 runs: from 11 s (9 atoms, 200 k-points, light settings) to 36 s (18 atoms, 100 k-points, spin-polarised, light settings) on 4 vCPUs (AMD EPYC), summing to 3.0 min.", "r²SCAN single point, 3 runs (18 atoms, spin-polarised, light settings): from 19 s (100 k-points) to 38 s (144 k-points) on 16 vCPUs (AMD EPYC), summing to 89 s.", "r²SCAN relaxation (9 atoms, 225 k-points, 5 steps): 25 s on 4 vCPUs (AMD EPYC).", "r²SCAN single point with band energies (9 atoms, 243 k-points, bands at 116 k-points): 16 s on 16 vCPUs (AMD EPYC).", "Together these used 43 vCPU-minutes."]}}